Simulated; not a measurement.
{"formula": "Cs2ReBr4Cl2", "space_group": "C2/m", "property": "refractive index and optical absorption", "method": {"name": "r²SCAN+rVV10 by independent particles, moved to HSE06's gap, without excitons, local fields, phonons or spin–orbit coupling", "program": "dft", "known_error": "We have no test on magnets, and in our tests on 54 other crystals with direct gaps over 1.2 eV, it missed the refractive index measured below the gap by 3% on average."}, "notes": ["In a magnet one shift for all transitions is crude, and those within an ion's own shell, which colour many such crystals, are missing. If p, d or f levels of Re form a band edge, spin–orbit coupling mixes them, which can brighten a weak or forbidden transition, though not one that parity forbids, and can shrink the spread between polarisations.", "Spin–orbit coupling, which is left out, may change the gap and this spectrum.", "The onsets share the error of HSE06's gap. In our one test on a magnet of a 4d or 5d metal HSE06's gap was about 2 eV wider than the measured one, and in 44 magnetic insulators of 3d metals it missed by 0.7 eV on average.", "The remaining notes are on the crystal's structure and ground state.", "Without a U, the gap in r²SCAN+rVV10 of a compound with moments on an open d shell can be several times too narrow.", "With spin–orbit coupling a gap in r²SCAN+rVV10 is usually too narrow, so it needn't be nearer the real one than the gap without.", "The magnetic orders were compared without spin–orbit coupling, which is strong on Re, and can change which is lowest.", "r²SCAN+rVV10 can choose the wrong magnetic order, or give one to a crystal that really has none."], "structure": {"cell": {"a": 12.711, "b": 7.358, "c": 6.142, "beta": 90.34}, "sites": [["Cs", "4i", 0.3311, 0, 0.7431], ["Re", "2a", 0, 0, 0], ["Br", "8j", 0.0815, 0.2437, 0.7669], ["Cl", "4i", 0.1538, 0, 0.2195]], "relaxed_in": "r²SCAN+rVV10", "starting_structure": "a calculated one, made by putting other elements into a structure from the Materials Project or the Crystallography Open Database and relaxing it with the learned potential PET-OMat"}, "values": {"refractive_index_at_long_wavelengths": 1.94, "electronic_permittivity": 3.77, "refractive_index_at_589_nm": 2.02, "refractive_index_at_589_nm_by_polarisation": {"at 34° from a": 1.96, "at 34° from c": 2.04, "at 8° from b": 2.07}, "birefringence_at_long_wavelengths": 0.082, "birefringence_at_589_nm": 0.11, "abbe_number": 13, "onset_of_direct_absorption_at_1_per_μm_eV": 3.0, "onset_above_band_gap_eV": 0.11, "onset_of_direct_absorption_at_10_per_μm_eV": 3.11, "direct_absorption_at_589_nm_per_μm": 0, "efficiency_of_an_ideal_solar_cell_0.5_μm_thick_by_direct_absorption_percent": 3.6}, "ground_state": {"method": "r²SCAN+rVV10", "program": "dft", "energy_above_hull_meV_per_atom": 35, "magnetic_order": "antiferromagnetic"}, "notes_on_the_results": {"notes": ["Every transition is moved up by 1.01 eV, which makes the least direct gap 2.92 eV, as in HSE06. The band gap in HSE06 is 2.89 eV, and without phonons nothing is absorbed between the two.", "The transition across r²SCAN+rVV10's least direct gap is weak: its Kane energy 2|p|²/m is 0.01 eV, as a mean over polarisations. No transition at that point up to 3.0 eV higher has a mean Kane energy of 1 eV.", "Some polarisation reaches 1 per μm at 2.92 eV, and at 3.04 eV all of them do, a spread of 0.11 eV. The first polarisation lies at 20° from c and the last at 15° from a, 81° apart.", "Up to 10 eV, the mean ε₂, smoothed by 0.1 eV, has peaks of 1.3 at 3.2 eV, 2.7 at 4.2 eV, 2.7 at 5.9 eV and 3.8 at 7.8 eV.", "Sunlight (AM1.5G) offers 2.5 mA/cm² above the band gap of 2.89 eV, of which a film 500 nm thick on a mirror, with no reflection at its front, absorbs 1.5. With only the radiative loss of a perfect absorber with that gap, a film's efficiency would be 3.6%."]}, "run_times": {"this_property": ["HSE06 single point with band energies (18 atoms, 18 k-points, bands at 9 k-points, spin-polarised): 26 s on 32 vCPUs (AMD EPYC).", "r²SCAN+rVV10 single point with independent-particle optics (18 atoms, 72 k-points, 36-point k-mesh for the optics, 185 bands, k·p interpolation between the k-points, spin-polarised): 1.7 min on 16 vCPUs (Intel Xeon).", "r²SCAN+rVV10 single point with independent-particle optics (18 atoms, 72 k-points, 1 k-point for the optics, 45 empty bands, spin-polarised): 50 s on 16 vCPUs (Intel Xeon).", "Together these used 55 vCPU-minutes."]}}